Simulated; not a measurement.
{"conductor": "IrAl (CsCl type)", "boundary": "Σ57 (445)[1-10] symmetric tilt boundary", "disorientation_deg": 61.1, "series": ["The resistance of grain boundaries in IrAl (CsCl type): symmetric tilt about [1-10]", "The resistance of the Σ57 (445)[1-10] symmetric tilt boundary in cubic conductors"], "method": "Landauer transmission at zero bias between two semi-infinite perfect crystals, from plane-wave PAW DFT in our DFT code, in r²SCAN, PBEsol, LAK (the meta-GGA of Lebeda, Aschebrock and Kümmel) and PBEsol+SOC (with spin–orbit coupling), all on one structure. The junction's potential comes from a slab of 252 atoms, with about 15 Å or more of each crystal, k-points that span 57 Å or more, Fermi–Dirac occupations at 300 K and no search for lower electronic states. Each crystal's potential comes from a bulk run of its own. The plane waves fade out smoothly around 570 eV in r²SCAN, 330 eV in PBEsol, 570 eV in LAK and 330 eV in PBEsol+SOC. The conductance per area, G, is averaged over the electrons' energies at 300 K, with the atoms at rest, and is summed over 849 inequivalent k-points in r²SCAN, which the program refined. With G₁ and G₂ the perfect crystals' ballistic conductances, the specific resistance is 1/G − (1/G₁ + 1/G₂)/2, a formula that takes the arriving electrons' directions to be randomised. 1 fΩ m² is 10⁻¹⁵ Ω m². In r²SCAN, PBEsol, LAK and PBEsol+SOC we left out the program's second self-consistent run, at 300 K and on refined k-points.", "structure_found_by": "The clean boundary is flat, ordered and at 0 K. 542 trials on interatomic potentials, ranked by the learned potential PET-MAD, proposed its forms, at the crystal's own composition. r²SCAN relaxed the best in a periodic bicrystal, whose boundaries are about 14 Å apart, and this is the lowest that ended soundly, or the simplest that ties with it. It was then set between two perfect crystals at r²SCAN's lattice, which were held at the offset of that bicrystal's grains, and r²SCAN relaxed the 20 Å between them again, in a slab with about 7 Å or more of each.", "tests": "On 15 ordered grain boundaries in 11 conductors, 25 Å of each crystal in the slab changed the resistance by at most 0.5%. Relaxing a region about 10 Å thicker around each of those boundaries changed its resistance by at most 2%. As a second code, SIESTA with TBtrans repeated 200 of our smaller ordered boundaries in PBEsol, on the same structures and by the same formula. Of those, 95 had a guest, and 183 were drawn at random. It gave no result on 2 more. Our DFT code's whole resistance differed from SIESTA's by a median 1.3%, and by at most 20%.", "lab_check": "We found no usable measurement of the resistance of a boundary or fault in such a compound. On elemental metals' clean boundaries this method missed its lab check, as in earlier studies, since real polycrystals resisted up to several times as much.", "doubts": ["Some of these results are doubtful; see the notes after them."], "results": {"r²SCAN": {"specific_resistance_fOhm_m2": 8.09, "conductance_per_fOhm_m2": 0.08835, "perfect_crystal's_ballistic_conductance_per_fOhm_m2": 0.31, "percent_of_channels_reflected": 71.5, "program's_estimate_of_the_k_sum's_error_in_the_conductance_percent": 0.8}, "PBEsol": {"specific_resistance_fOhm_m2": 7.15, "conductance_per_fOhm_m2": 0.09785, "perfect_crystal's_ballistic_conductance_per_fOhm_m2": 0.326, "percent_of_channels_reflected": 70.0, "program's_estimate_of_the_k_sum's_error_in_the_conductance_percent": 0.8}, "LAK": {"specific_resistance_fOhm_m2": 9.62, "conductance_per_fOhm_m2": 0.076, "perfect_crystal's_ballistic_conductance_per_fOhm_m2": 0.282, "percent_of_channels_reflected": 73.1, "program's_estimate_of_the_k_sum's_error_in_the_conductance_percent": 0.8}, "PBEsol+SOC": {"specific_resistance_fOhm_m2": 8.95, "conductance_per_fOhm_m2": 0.08191, "perfect_crystal's_ballistic_conductance_per_fOhm_m2": 0.307, "percent_of_channels_reflected": 73.3, "program's_estimate_of_the_k_sum's_error_in_the_conductance_percent": 0.9}}, "range_across_methods_as_percent_of_their_mean": 29.2, "resistivity_that_one_such_boundary_across_a_line_every_10_nm_would_add_uOhm_cm": {"r²SCAN": 80.9, "PBEsol": 71.5, "LAK": 96.2, "PBEsol+SOC": 89.5}, "copper_calculated_likewise": {"boundary": "Σ5 (210)[001] symmetric tilt boundary", "specific_resistance_fOhm_m2": {"r²SCAN": 0.142, "PBEsol": 0.14, "LAK": 0.146}, "this_boundary's_over_that": {"r²SCAN": 57, "PBEsol": 51, "LAK": 66}}, "the_boundary": {"about": "In r²SCAN, for the clean boundary in the periodic bicrystal. A bond joins unlike atoms within 3.24 Å. An atom is disturbed if its neighbours lie, as a root mean square, over a tenth of the shortest bond from their places in either grain.", "lattice_constants_A": [2.994, 2.994, 2.994], "energy_J_m2": 1.677, "excess_volume_A3_per_A2": 0.5, "repeat's_area_A2": 67.7, "the_boundary's_plane_is": "no mirror or glide plane", "disturbed_atoms_per_nm2": 38.4, "net_bonds_missing_per_nm2": 17.7, "shortest_distances_A": {"bicrystal": {"Al–Al": 2.63, "Al–Ir": 2.39, "Ir–Ir": 2.53}, "bulk": {"Al–Al": 2.99, "Al–Ir": 2.59, "Ir–Ir": 2.99}}}, "its_electrons": {"method": "r²SCAN", "percent_reflected_at_0.15_eV_below_the_Fermi_level_at_it_and_0.15_eV_above": [67, 72, 68], "least_and_most_Bader_charge_e": {"between_the_crystals": {"Al": [2.09, 2.33], "Ir": [-3.45, -1.8]}, "in_the_lower_crystal": {"Al": 2.33, "Ir": -2.33}}}, "structure": {"repeat_in_the_plane_A": [[4.2336, 0.0, 0.0], [2.1168, 15.9815, 0.0]], "lower_crystal": {"fills_the_heights_below_A": 4.14, "vectors_A": [[4.2336, 0.0, 0.0], [-2.1168, 15.9815, 0.0], [2.1168, -3.6449, 0.3965]], "atoms_A": [["Ir", 5.292, 14.171, 7.213], ["Al", 5.292, 14.452, 9.791]]}, "atoms_between_A": [["Al", 1.058, 1.549, 4.222], ["Ir", 3.175, 7.722, 4.439], ["Al", 5.292, 13.888, 4.64], ["Ir", 1.058, 4.068, 4.83], ["Al", 3.175, 10.25, 5.027], ["Ir", 3.175, 0.422, 5.228], ["Al", 1.058, 6.596, 5.409], ["Ir", 3.175, 12.77, 5.625], ["Al", 3.175, 2.943, 5.81], ["Ir", 5.292, 9.128, 6.012], ["Al", 3.175, 15.278, 6.241], ["Ir", 3.175, 5.47, 6.4], ["Al", 5.292, 11.652, 6.624], ["Ir", 1.058, 1.815, 6.795], ["Al", 3.175, 8.01, 7.005], ["Ir", 5.292, 14.162, 7.216], ["Al", 1.058, 4.345, 7.396], ["Ir", 3.175, 10.539, 7.592], ["Al", 3.175, 0.68, 7.819], ["Ir", 1.058, 6.876, 7.955], ["Al", 3.175, 13.05, 8.249], ["Ir", 3.175, 3.211, 8.359], ["Al", 5.292, 9.422, 8.604], ["Ir", 3.175, 15.55, 8.806], ["Al", 3.175, 5.758, 8.972], ["Ir", 5.292, 11.936, 9.178], ["Al", 1.058, 2.066, 9.367], ["Ir", 3.175, 8.299, 9.525], ["Al", 5.292, 14.438, 9.886], ["Ir", 1.058, 4.61, 9.93], ["Al", 3.175, 10.802, 10.243], ["Ir", 3.175, 0.952, 10.359], ["Al", 1.058, 7.167, 10.496], ["Ir", 3.175, 13.309, 10.781], ["Al", 3.175, 3.512, 10.919], ["Ir", 5.292, 9.683, 11.106], ["Ir", 3.175, 6.081, 11.453], ["Al", 3.175, 15.76, 11.555], ["Al", 5.292, 12.161, 11.781], ["Ir", 1.058, 2.335, 11.861], ["Al", 3.175, 8.642, 12.246], ["Ir", 5.292, 14.684, 12.432], ["Al", 1.058, 4.995, 12.575], ["Ir", 3.175, 11.066, 12.782], ["Al", 3.175, 1.228, 12.908], ["Ir", 1.058, 7.492, 12.939], ["Ir", 3.175, 3.83, 13.326], ["Ir", 5.292, 12.421, 14.211], ["Ir", 1.058, 0.251, 14.217], ["Al", 3.175, 6.292, 14.231], ["Al", 5.292, 9.872, 14.244], ["Al", 1.058, 2.838, 14.261], ["Al", 3.175, 13.696, 14.318], ["Ir", 1.058, 7.397, 15.478], ["Al", 3.175, 1.259, 15.536], ["Ir", 3.175, 11.041, 15.628], ["Al", 1.058, 4.896, 15.891], ["Ir", 5.292, 14.678, 15.996], ["Al", 3.175, 8.595, 16.158], ["Ir", 1.058, 2.335, 16.599], ["Al", 5.292, 12.139, 16.637], ["Al", 3.175, 15.754, 16.888], ["Ir", 3.175, 5.996, 16.941], ["Ir", 5.292, 9.644, 17.284], ["Al", 3.175, 3.506, 17.324], ["Ir", 3.175, 13.289, 17.627], ["Al", 1.058, 7.126, 17.919], ["Ir", 3.175, 0.924, 18.075], ["Al", 3.175, 10.773, 18.165], ["Ir", 1.058, 4.574, 18.484], ["Al", 5.292, 14.418, 18.537], ["Ir", 3.175, 8.279, 18.884], ["Al", 1.058, 2.042, 19.071], ["Ir", 5.292, 11.908, 19.229], ["Al", 3.175, 5.721, 19.43], ["Ir", 3.175, 15.519, 19.619], ["Al", 5.292, 9.395, 19.803], ["Ir", 3.175, 3.188, 20.036], ["Al", 3.175, 13.023, 20.166], ["Ir", 1.058, 6.847, 20.448], ["Al", 3.175, 0.657, 20.6], ["Ir", 3.175, 10.521, 20.82], ["Al", 1.058, 4.315, 21.01], ["Ir", 5.292, 14.133, 21.201], ["Al", 3.175, 7.985, 21.402], ["Ir", 1.058, 1.789, 21.622], ["Al", 5.292, 11.626, 21.789], ["Ir", 3.175, 5.446, 22.009], ["Al", 3.175, 15.251, 22.176], ["Ir", 5.292, 9.1, 22.393], ["Al", 3.175, 2.92, 22.588], ["Ir", 3.175, 12.746, 22.791], ["Al", 1.058, 6.572, 23.0], ["Ir", 3.175, 0.398, 23.187], ["Al", 3.175, 10.223, 23.383], ["Ir", 1.058, 4.043, 23.581], ["Al", 5.292, 13.861, 23.776], ["Ir", 3.175, 7.697, 23.973], ["Al", 1.058, 1.523, 24.189], ["Ir", 5.292, 11.34, 24.366]], "upper_crystal": {"fills_the_heights_above_A": 24.47, "vectors_A": [[-4.2336, 0.0, 0.0], [2.1168, -15.9815, 0.0], [-2.1168, 3.6449, 0.3965]], "atoms_A": [["Ir", 1.058, 1.81, 21.595], ["Al", 1.058, 1.53, 24.172]]}}, "notes_on_the_results": {"doubts": ["In r²SCAN, PBEsol, LAK and PBEsol+SOC: a crystal's potential in the slab strays from its bulk's by over 0.15 eV somewhere, so the slab may be too short.", "In the transmission's longer slab r²SCAN leaves a force of 0.22 eV/Å on a relaxed atom."]}, "run_times": ["r²SCAN relaxation between two leads, in our DFT code (170 atoms): 183 s on 32 vCPUs (AMD EPYC).", "r²SCAN transmission in our DFT code (252 atoms): 834 s on one H100.", "PBEsol transmission in our DFT code (252 atoms): 437 s on one H100.", "LAK transmission in our DFT code (252 atoms): 878 s on one H100.", "PBEsol+SOC transmission in our DFT code (252 atoms): 2,267 s on one H100."]}